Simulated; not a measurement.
{"material": "amorphous Zr₀.₇Nb₀.₃O₂.₁₅ on SiGe₃", "family": "amorphous insulators on silicon, germanium and other cubic channels", "design": {"channel": "SiGe3", "host": "Zr", "guest": "Nb", "share": 0.3, "nitrogen": 0}, "what": "one periodic stack of amorphous Zr₀.₇Nb₀.₃O₂.₁₅ and SiGe₃(001), with two interfaces", "formula": "Nb12Zr28Ge64O102Si24", "method": "A stack is periodic, with two abrupt interfaces on SiGe₃(001), and has no native oxide, interlayer, hydrogen or fixed charge. The insulator has just enough extra anions to take the electrons of the faces' cut bonds. The channel is an unstrained, ordered cell of eight atoms, and not a random alloy. The insulator was melted and quenched between the faces by the learned potential PET-MAD, with every mass set to 25 u, under restraints that keep the channel whole, its back bonds free of anions, the anions apart and the film unpolarised. Then r²SCAN relaxed it for up to about eight steps at one k-point, with the channel's inner planes held, and lined up the two sides by the potentials at their atoms. The insulator's edges are medians over 6 cells of the glass alone, which PET-MAD quenched and r²SCAN relaxed. They are from PBE0 with 1/ε∞ of exact exchange, in one snapshot of PET-MAD's zero-point and 300 K vibrations. The channel's edges are HSE06's at r²SCAN's lattice, with the valence edge raised as spin–orbit coupling raises r²SCAN's. The code is our DFT code, but for the channel's lattice and spin–orbit shift and the glass's ε∞, which are VASP's.", "check_against_measurements": {"summary": "This method failed its check, against internal photoemission from one group on 12 channels and photoemission from seven groups on silicon. Between channels, a change in the insulator's conduction edge over the channel's valence edge was 0.68 eV off (root mean square), where 0.5 was allowed and predicting no change gives 0.70. A change of insulator was 0.69 eV off for electrons, against 0.64, and 0.87 for holes, against 0.92. Without silica, both were about twice as far off as predicting no change. Against internal photoemission, the conduction edges of insulators other than silica lay 0.5 eV too low on silicon, on average, and 0.5 eV too high on germanium. Barriers for holes were 0.7 eV too high on average, and Al₂O₃'s and HfO₂'s on silicon 0.9 to 2.3 eV too high. Nine of the alloy channels weren't compared, SiGe among them. The channel's gap, which the barrier for electrons subtracts, is unchecked, as are the density, the permittivity and the bonds.", "properties": {}}, "caveats": ["The potential feels no long-range field, and it sets where the ions near the interface end up, and so the interface's dipole. Melting eight pairs again in r²SCAN moved their mean barriers by up to 0.7 eV, and the standard errors leave that out.", "A stack has a gap if r²SCAN gives it over 0.3 eV at its one k-point. The others are averaged in, and the mean is unsound if they are the majority.", "By our own rule, a cell is partly crystallised if its cations' strongest Bragg peak is over half a perfect crystal's. Glassy ones have 0.15 to 0.4 of it, and some lie between.", "The hybrid's gaps of these glasses can miss those of real films by about 2 eV either way. Silica's is 9.9 eV against a measured 8.9 (Afanas'ev and Stesmans, 2000)."], "this_stack": {"electron_barrier_ev": 1.499, "hole_barrier_ev": 2.737, "r2scan_gap_at_one_k_point_ev": 1.189}, "mean_of_all_stacks": {"electron_barrier_ev": 1.269, "hole_barrier_ev": 2.968, "percent_with_a_gap": 100.0}, "partly_crystallised": false, "strongest_bragg_peak_of_the_cations": 0.269, "mean_atom_of_the_channel_faces": {"bonds_to_insulator_anions": 2.0, "bonds_to_insulator_cations": 0.0, "bonds_along_the_face": 0.0, "share_with_under_four_bonds": 0.0}, "largest_force_left_ev_angstrom": 0.072, "quench_ps": 13.8, "structure_from_learned_potential": {"lattice_angstrom": [[11.229, 0.0, 0.0], [0.0, 11.229, 0.0], [0.0, 0.0, 32.856]], "sites_fractional": [["Ge", 0.0152, 0.0163, 0.4275], ["Ge", 0.2369, 0.2186, 0.4327], ["Ge", 0.029, 0.5196, 0.427], ["Ge", 0.2277, 0.733, 0.4207], ["Ge", 0.5133, 0.0241, 0.4313], ["Ge", 0.7292, 0.2305, 0.4229], ["Ge", 0.5231, 0.5245, 0.4339], ["Ge", 0.7432, 0.7519, 0.4177], ["Ge", 0.371, 0.1203, 0.3849], ["Ge", 0.3766, 0.6161, 0.3854], ["Ge", 0.8762, 0.1228, 0.3831], ["Ge", 0.8815, 0.6203, 0.3826], ["Si", 0.137, 0.3709, 0.388], ["Si", 0.1235, 0.8812, 0.3822], ["Si", 0.6212, 0.3815, 0.3862], ["Si", 0.618, 0.8877, 0.383], ["Si", 0.2502, 0.9984, 0.3417], ["Si", 0.2511, 0.4946, 0.3432], ["Si", 0.7492, 0.0007, 0.3417], ["Si", 0.7481, 0.4973, 0.3429], ["Ge", 0.0039, 0.255, 0.3437], ["Ge", 0.0017, 0.7533, 0.3413], ["Ge", 0.4984, 0.2531, 0.3438], ["Ge", 0.4981, 0.7513, 0.3431], ["Ge", 0.1264, 0.1236, 0.2991], ["Ge", 0.3736, 0.3764, 0.2991], ["Ge", 0.1264, 0.6236, 0.2991], ["Ge", 0.3736, 0.8764, 0.2991], ["Ge", 0.6264, 0.1236, 0.2991], ["Ge", 0.8736, 0.3764, 0.2991], ["Ge", 0.6264, 0.6236, 0.2991], ["Ge", 0.8736, 0.8764, 0.2991], ["Ge", 0.0014, 0.9986, 0.2554], ["Ge", 0.2486, 0.2514, 0.2554], ["Ge", 0.0014, 0.4986, 0.2554], ["Ge", 0.2486, 0.7514, 0.2554], ["Ge", 0.5014, 0.9986, 0.2554], ["Ge", 0.7486, 0.2514, 0.2554], ["Ge", 0.5014, 0.4986, 0.2554], ["Ge", 0.7486, 0.7514, 0.2554], ["Ge", 0.3736, 0.1236, 0.2127], ["Ge", 0.3736, 0.6236, 0.2127], ["Ge", 0.8736, 0.1236, 0.2127], ["Ge", 0.8736, 0.6236, 0.2127], ["Si", 0.1264, 0.3764, 0.2127], ["Si", 0.1264, 0.8764, 0.2127], ["Si", 0.6264, 0.3764, 0.2127], ["Si", 0.6264, 0.8764, 0.2127], ["Si", 0.2486, 0.9986, 0.1709], ["Si", 0.2486, 0.4986, 0.1709], ["Si", 0.7486, 0.9986, 0.1709], ["Si", 0.7486, 0.4986, 0.1709], ["Ge", 0.0014, 0.2514, 0.1709], ["Ge", 0.0014, 0.7514, 0.1709], ["Ge", 0.5014, 0.2514, 0.1709], ["Ge", 0.5014, 0.7514, 0.1709], ["Ge", 0.1264, 0.1236, 0.1282], ["Ge", 0.3736, 0.3764, 0.1282], ["Ge", 0.1264, 0.6236, 0.1282], ["Ge", 0.3736, 0.8764, 0.1282], ["Ge", 0.6264, 0.1236, 0.1282], ["Ge", 0.8736, 0.3764, 0.1282], ["Ge", 0.6264, 0.6236, 0.1282], ["Ge", 0.8736, 0.8764, 0.1282], ["Ge", 0.006, 0.9984, 0.0834], ["Ge", 0.2498, 0.2453, 0.0835], ["Ge", 0.999, 0.5003, 0.0826], ["Ge", 0.2527, 0.7442, 0.0849], ["Ge", 0.5082, 0.9967, 0.0843], ["Ge", 0.75, 0.2467, 0.0837], ["Ge", 0.5052, 0.4994, 0.084], ["Ge", 0.7501, 0.7447, 0.0833], ["Ge", 0.3808, 0.1171, 0.0416], ["Ge", 0.3762, 0.6197, 0.0409], ["Ge", 0.8741, 0.1192, 0.0402], ["Ge", 0.8657, 0.6161, 0.0371], ["Si", 0.1253, 0.373, 0.0422], ["Si", 0.1331, 0.8682, 0.0432], ["Si", 0.6268, 0.3728, 0.0422], ["Si", 0.6308, 0.872, 0.0414], ["Si", 0.2748, 0.9722, 0.0037], ["Si", 0.2667, 0.4752, 0.0028], ["Si", 0.7755, 0.9686, 0.001], ["Si", 0.7511, 0.4729, 0.9954], ["Ge", 0.9778, 0.2726, 0.9978], ["Ge", 0.9884, 0.7638, 0.9996], ["Ge", 0.4789, 0.2721, 0.9992], ["Ge", 0.4833, 0.7685, 0.9977], ["Zr", 0.0809, 0.2306, 0.8228], ["O", 0.2, 0.0804, 0.7998], ["O", 0.6636, 0.5088, 0.9577], ["O", 0.8351, 0.3088, 0.7032], ["O", 0.8995, 0.9578, 0.7519], ["Zr", 0.3725, 0.8565, 0.5109], ["O", 0.2844, 0.2359, 0.7295], ["O", 0.4096, 0.6146, 0.8134], ["Nb", 0.9163, 0.7958, 0.7079], ["O", 0.1954, 0.5517, 0.9697], ["Nb", 0.7686, 0.5158, 0.7921], ["O", 0.2338, 0.4909, 0.8851], ["Zr", 0.6502, 0.6326, 0.9007], ["O", 0.0435, 0.6904, 0.8768], ["O", 0.1227, 0.2373, 0.6347], ["O", 0.2605, 0.9885, 0.7247], ["O", 0.3067, 0.121, 0.6588], ["O", 0.27, 0.7215, 0.9108], ["O", 0.7685, 0.0237, 0.5409], ["O", 0.9609, 0.2924, 0.8627], ["Zr", 0.6604, 0.1113, 0.5769], ["O", 0.549, 0.3738, 0.7069], ["Nb", 0.3928, 0.09, 0.7133], ["Zr", 0.4123, 0.8445, 0.9064], ["O", 0.7472, 0.5084, 0.5157], ["O", 0.3241, 0.2579, 0.5728], ["O", 0.6274, 0.1268, 0.4428], ["O", 0.5362, 0.2465, 0.9501], ["O", 0.7672, 0.7483, 0.5425], ["O", 0.0526, 0.893, 0.6973], ["O", 0.4727, 0.3693, 0.7996], ["O", 0.3482, 0.8737, 0.8349], ["O", 0.9017, 0.3217, 0.552], ["O", 0.8236, 0.5186, 0.7393], ["O", 0.2958, 0.8018, 0.4622], ["Zr", 0.5814, 0.2187, 0.8039], ["O", 0.5224, 0.9819, 0.9034], ["O", 0.6132, 0.2217, 0.8653], ["Zr", 0.8119, 0.969, 0.8106], ["O", 0.0481, 0.1347, 0.5618], ["O", 0.0191, 0.8804, 0.5441], ["O", 0.7012, 0.4606, 0.656], ["O", 0.2227, 0.3514, 0.81], ["O", 0.975, 0.0968, 0.8001], ["O", 0.3122, 0.7666, 0.6488], ["O", 0.6605, 0.9803, 0.62], ["Nb", 0.1531, 0.6059, 0.9152], ["O", 0.7808, 0.9985, 0.8713], ["O", 0.1659, 0.9589, 0.6139], ["O", 0.6414, 0.6384, 0.436], ["O", 0.4435, 0.7825, 0.7658], ["Zr", 0.3542, 0.4658, 0.8399], ["O", 0.9179, 0.5395, 0.8167], ["O", 0.9409, 0.7259, 0.7579], ["O", 0.7621, 0.7913, 0.4695], ["O", 0.7091, 0.0259, 0.9633], ["O", 0.1362, 0.8402, 0.7965], ["Zr", 0.6162, 0.352, 0.908], ["O", 0.7473, 0.1085, 0.7013], ["O", 0.9805, 0.4646, 0.4749], ["O", 0.3221, 0.244, 0.4766], ["O", 0.468, 0.6044, 0.6959], ["Zr", 0.4898, 0.4833, 0.7495], ["O", 0.276, 0.9843, 0.9006], ["O", 0.5209, 0.774, 0.5186], ["O", 0.0343, 0.3039, 0.7677], ["O", 0.1943, 0.0596, 0.9765], ["O", 0.6965, 0.6241, 0.8385], ["Zr", 0.8808, 0.1674, 0.7425], ["Nb", 0.303, 0.0415, 0.8442], ["Nb", 0.8993, 0.3642, 0.9088], ["O", 0.7643, 0.4592, 0.8914], ["O", 0.1141, 0.4341, 0.7029], ["Nb", 0.1964, 0.3602, 0.7488], ["O", 0.8641, 0.3857, 0.9807], ["O", 0.5464, 0.3108, 0.6229], ["O", 0.4501, 0.5889, 0.6063], ["Zr", 0.5059, 0.4748, 0.6509], ["O", 0.1198, 0.1206, 0.4486], ["O", 0.7759, 0.74, 0.9144], ["Zr", 0.0879, 0.9825, 0.7588], ["O", 0.5705, 0.1996, 0.5309], ["O", 0.044, 0.1213, 0.7186], ["O", 0.4541, 0.0058, 0.4814], ["O", 0.1886, 0.1702, 0.8711], ["O", 0.0066, 0.9767, 0.9098], ["O", 0.1232, 0.6353, 0.4441], ["O", 0.4789, 0.9272, 0.6974], ["O", 0.7631, 0.2167, 0.6164], ["O", 0.8798, 0.878, 0.9856], ["Zr", 0.8528, 0.8858, 0.5182], ["Nb", 0.1271, 0.9938, 0.5614], ["O", 0.7601, 0.8417, 0.6941], ["O", 0.0311, 0.7338, 0.9491], ["Zr", 0.3891, 0.768, 0.7054], ["Nb", 0.2834, 0.7444, 0.7927], ["Zr", 0.4038, 0.1642, 0.525], ["O", 0.9398, 0.9521, 0.4672], ["O", 0.6716, 0.8729, 0.7979], ["Zr", 0.1131, 0.0599, 0.6632], ["O", 0.5295, 0.7448, 0.8713], ["O", 0.4321, 0.1276, 0.8337], ["Nb", 0.8559, 0.3941, 0.5053], ["Nb", 0.4011, 0.2134, 0.6206], ["O", 0.9242, 0.6571, 0.6758], ["O", 0.2446, 0.7286, 0.7373], ["O", 0.3428, 0.3815, 0.6491], ["Zr", 0.6694, 0.0795, 0.907], ["O", 0.9139, 0.8302, 0.8367], ["O", 0.2863, 0.7667, 0.5576], ["O", 0.0047, 0.4843, 0.9194], ["O", 0.5295, 0.1409, 0.674], ["Zr", 0.1246, 0.0919, 0.9222], ["O", 0.0186, 0.2369, 0.9461], ["O", 0.7689, 0.246, 0.9221], ["O", 0.5135, 0.5298, 0.4858], ["O", 0.3688, 0.8819, 0.979], ["O", 0.1866, 0.6188, 0.8121], ["O", 0.9677, 0.4052, 0.6343], ["Zr", 0.6781, 0.263, 0.6716], ["Zr", 0.1558, 0.4091, 0.6458], ["O", 0.7071, 0.3654, 0.7957], ["Zr", 0.0154, 0.6892, 0.8139], ["O", 0.6182, 0.5978, 0.7686], ["Zr", 0.9514, 0.2321, 0.6066], ["Zr", 0.5719, 0.7347, 0.8103], ["O", 0.3614, 0.3771, 0.9862], ["Zr", 0.8633, 0.4849, 0.6796], ["O", 0.9574, 0.0802, 0.6385], ["O", 0.3113, 0.4822, 0.749], ["Zr", 0.929, 0.819, 0.8998], ["O", 0.4911, 0.13, 0.7561], ["Nb", 0.3056, 0.6719, 0.6034], ["O", 0.1876, 0.5586, 0.6109], ["O", 0.2794, 0.0112, 0.5335], ["O", 0.7935, 0.2839, 0.4687], ["O", 0.5003, 0.4674, 0.8814], ["O", 0.7399, 0.1314, 0.7868], ["O", 0.4704, 0.0909, 0.5885], ["Zr", 0.6554, 0.6683, 0.5044], ["O", 0.5208, 0.7334, 0.9468], ["Zr", 0.6491, 0.9739, 0.6773]]}, "structure_after_r2scan": {"lattice_angstrom": [[11.229, 0.0, 0.0], [0.0, 11.229, 0.0], [0.0, 0.0, 32.856]], "sites_fractional": [["Ge", 0.0142, 0.0163, 0.4271], ["Ge", 0.2327, 0.2217, 0.4299], ["Ge", 0.0296, 0.5224, 0.426], ["Ge", 0.2273, 0.7342, 0.4193], ["Ge", 0.5131, 0.0268, 0.4298], ["Ge", 0.729, 0.2318, 0.4222], ["Ge", 0.5221, 0.525, 0.4328], ["Ge", 0.7415, 0.7518, 0.4173], ["Ge", 0.3691, 0.121, 0.384], ["Ge", 0.3759, 0.6169, 0.385], ["Ge", 0.8755, 0.123, 0.3832], ["Ge", 0.8803, 0.6222, 0.3829], ["Si", 0.1346, 0.3741, 0.3872], ["Si", 0.1229, 0.8819, 0.3823], ["Si", 0.6219, 0.3823, 0.3863], ["Si", 0.6195, 0.8882, 0.383], ["Si", 0.2496, 0.9977, 0.3409], ["Si", 0.2513, 0.4955, 0.3424], ["Si", 0.7494, 0.0015, 0.3412], ["Si", 0.7482, 0.4981, 0.3425], ["Ge", 0.0035, 0.255, 0.3431], ["Ge", 0.0019, 0.7536, 0.3409], ["Ge", 0.4993, 0.2535, 0.3432], ["Ge", 0.4991, 0.7517, 0.3427], ["Ge", 0.1264, 0.1236, 0.2991], ["Ge", 0.3736, 0.3764, 0.2991], ["Ge", 0.1264, 0.6236, 0.2991], ["Ge", 0.3736, 0.8764, 0.2991], ["Ge", 0.6264, 0.1236, 0.2991], ["Ge", 0.8736, 0.3764, 0.2991], ["Ge", 0.6264, 0.6236, 0.2991], ["Ge", 0.8736, 0.8764, 0.2991], ["Ge", 0.0014, 0.9986, 0.2554], ["Ge", 0.2486, 0.2514, 0.2554], ["Ge", 0.0014, 0.4986, 0.2554], ["Ge", 0.2486, 0.7514, 0.2554], ["Ge", 0.5014, 0.9986, 0.2554], ["Ge", 0.7486, 0.2514, 0.2554], ["Ge", 0.5014, 0.4986, 0.2554], ["Ge", 0.7486, 0.7514, 0.2554], ["Ge", 0.3736, 0.1236, 0.2127], ["Ge", 0.3736, 0.6236, 0.2127], ["Ge", 0.8736, 0.1236, 0.2127], ["Ge", 0.8736, 0.6236, 0.2127], ["Si", 0.1264, 0.3764, 0.2127], ["Si", 0.1264, 0.8764, 0.2127], ["Si", 0.6264, 0.3764, 0.2127], ["Si", 0.6264, 0.8764, 0.2127], ["Si", 0.2486, 0.9986, 0.1709], ["Si", 0.2486, 0.4986, 0.1709], ["Si", 0.7486, 0.9986, 0.1709], ["Si", 0.7486, 0.4986, 0.1709], ["Ge", 0.0014, 0.2514, 0.1709], ["Ge", 0.0014, 0.7514, 0.1709], ["Ge", 0.5014, 0.2514, 0.1709], ["Ge", 0.5014, 0.7514, 0.1709], ["Ge", 0.1264, 0.1236, 0.1282], ["Ge", 0.3736, 0.3764, 0.1282], ["Ge", 0.1264, 0.6236, 0.1282], ["Ge", 0.3736, 0.8764, 0.1282], ["Ge", 0.6264, 0.1236, 0.1282], ["Ge", 0.8736, 0.3764, 0.1282], ["Ge", 0.6264, 0.6236, 0.1282], ["Ge", 0.8736, 0.8764, 0.1282], ["Ge", 0.0037, 0.0011, 0.0837], ["Ge", 0.2478, 0.2476, 0.0837], ["Ge", 0.9975, 0.5013, 0.0829], ["Ge", 0.2505, 0.7466, 0.0852], ["Ge", 0.5055, 0.9995, 0.0847], ["Ge", 0.7492, 0.248, 0.0841], ["Ge", 0.5032, 0.5008, 0.0846], ["Ge", 0.7489, 0.7466, 0.0838], ["Ge", 0.3783, 0.1207, 0.0414], ["Ge", 0.373, 0.6208, 0.0412], ["Ge", 0.8728, 0.1225, 0.0395], ["Ge", 0.8645, 0.6186, 0.037], ["Si", 0.1242, 0.3758, 0.0417], ["Si", 0.1308, 0.8718, 0.0434], ["Si", 0.6255, 0.3746, 0.0427], ["Si", 0.6303, 0.8764, 0.0421], ["Si", 0.2715, 0.9758, 0.0041], ["Si", 0.2661, 0.4768, 0.0022], ["Si", 0.774, 0.9721, 0.0007], ["Si", 0.7488, 0.4759, 0.9963], ["Ge", 0.9757, 0.2771, 0.9978], ["Ge", 0.9865, 0.7676, 0.0008], ["Ge", 0.4794, 0.2746, 0.9998], ["Ge", 0.4834, 0.7697, 0.0007], ["Zr", 0.0758, 0.2407, 0.8214], ["O", 0.1869, 0.089, 0.7981], ["O", 0.6611, 0.5129, 0.9586], ["O", 0.8191, 0.3143, 0.7017], ["O", 0.8795, 0.9686, 0.7518], ["Zr", 0.3693, 0.8616, 0.5092], ["O", 0.2794, 0.2556, 0.727], ["O", 0.3829, 0.635, 0.8208], ["Nb", 0.895, 0.8059, 0.7089], ["O", 0.1964, 0.5494, 0.9677], ["Nb", 0.7559, 0.5217, 0.7924], ["O", 0.2259, 0.5013, 0.8825], ["Zr", 0.6431, 0.6427, 0.9017], ["O", 0.0402, 0.6998, 0.8757], ["O", 0.114, 0.246, 0.6342], ["O", 0.2335, 0.0132, 0.7205], ["O", 0.2957, 0.1308, 0.6565], ["O", 0.2634, 0.729, 0.9122], ["O", 0.7614, 0.0257, 0.5402], ["O", 0.9593, 0.3028, 0.863], ["Zr", 0.6522, 0.1164, 0.5744], ["O", 0.5405, 0.3756, 0.7025], ["Nb", 0.3775, 0.1023, 0.7117], ["Zr", 0.4067, 0.8491, 0.9117], ["O", 0.7492, 0.512, 0.5128], ["O", 0.3139, 0.262, 0.5695], ["O", 0.6242, 0.1313, 0.4422], ["O", 0.536, 0.2474, 0.9502], ["O", 0.7614, 0.7504, 0.5422], ["O", 0.0315, 0.9009, 0.6982], ["O", 0.47, 0.3781, 0.7976], ["O", 0.3318, 0.8805, 0.8243], ["O", 0.9015, 0.3274, 0.5515], ["O", 0.8041, 0.521, 0.7386], ["O", 0.2959, 0.8038, 0.4607], ["Zr", 0.5687, 0.2243, 0.8048], ["O", 0.5078, 0.9919, 0.9084], ["O", 0.5968, 0.2342, 0.8663], ["Zr", 0.7919, 0.9741, 0.8109], ["O", 0.0426, 0.1337, 0.5623], ["O", 0.0115, 0.8812, 0.5454], ["O", 0.6904, 0.4674, 0.6523], ["O", 0.2236, 0.3574, 0.8103], ["O", 0.9604, 0.1141, 0.7974], ["O", 0.3076, 0.7656, 0.6448], ["O", 0.646, 0.9872, 0.6187], ["Nb", 0.1477, 0.6116, 0.9148], ["O", 0.7546, 0.0198, 0.8686], ["O", 0.1564, 0.9652, 0.6149], ["O", 0.6365, 0.642, 0.4354], ["O", 0.4322, 0.7646, 0.762], ["Zr", 0.3534, 0.4724, 0.8398], ["O", 0.9034, 0.55, 0.8171], ["O", 0.9057, 0.736, 0.7597], ["O", 0.7597, 0.7926, 0.469], ["O", 0.7106, 0.0288, 0.9623], ["O", 0.1174, 0.8472, 0.7923], ["Zr", 0.6119, 0.3627, 0.9088], ["O", 0.7298, 0.1127, 0.6992], ["O", 0.9836, 0.4645, 0.474], ["O", 0.3182, 0.2485, 0.4739], ["O", 0.4621, 0.6034, 0.6916], ["Zr", 0.4851, 0.4867, 0.7449], ["O", 0.266, 0.9805, 0.8966], ["O", 0.5155, 0.7756, 0.518], ["O", 0.0388, 0.3241, 0.7674], ["O", 0.1959, 0.0575, 0.9735], ["O", 0.6807, 0.6328, 0.8391], ["Zr", 0.8576, 0.1698, 0.7404], ["Nb", 0.2924, 0.0404, 0.8413], ["Nb", 0.8945, 0.3725, 0.9087], ["O", 0.7588, 0.469, 0.8916], ["O", 0.121, 0.4544, 0.7023], ["Nb", 0.1936, 0.3779, 0.7492], ["O", 0.8612, 0.3889, 0.9807], ["O", 0.5381, 0.3129, 0.6193], ["O", 0.4422, 0.5914, 0.6006], ["Zr", 0.4985, 0.4794, 0.6453], ["O", 0.1168, 0.1245, 0.447], ["O", 0.7714, 0.7469, 0.9152], ["Zr", 0.0699, 0.9968, 0.7579], ["O", 0.5623, 0.2041, 0.5293], ["O", 0.0227, 0.1335, 0.7174], ["O", 0.4508, 0.0099, 0.4799], ["O", 0.1797, 0.1712, 0.8694], ["O", 0.9956, 0.9849, 0.9101], ["O", 0.1218, 0.6391, 0.4434], ["O", 0.4578, 0.9341, 0.6971], ["O", 0.755, 0.2217, 0.6141], ["O", 0.8776, 0.8799, 0.9857], ["Zr", 0.8481, 0.8871, 0.5178], ["Nb", 0.122, 0.9937, 0.5615], ["O", 0.7393, 0.8496, 0.6935], ["O", 0.0289, 0.7369, 0.95], ["Zr", 0.3815, 0.7674, 0.7021], ["Nb", 0.2647, 0.7459, 0.7878], ["Zr", 0.3949, 0.1677, 0.522], ["O", 0.9408, 0.9545, 0.4679], ["O", 0.6515, 0.8774, 0.7992], ["Zr", 0.1057, 0.0698, 0.6637], ["O", 0.5205, 0.7587, 0.8738], ["O", 0.4254, 0.1242, 0.8333], ["Nb", 0.8575, 0.3964, 0.5038], ["Nb", 0.3902, 0.2188, 0.6173], ["O", 0.9055, 0.6655, 0.6775], ["O", 0.2307, 0.7467, 0.7312], ["O", 0.3354, 0.3873, 0.6448], ["Zr", 0.6528, 0.0921, 0.909], ["O", 0.9007, 0.844, 0.8393], ["O", 0.2748, 0.7752, 0.5551], ["O", 0.9987, 0.4939, 0.9196], ["O", 0.5147, 0.1473, 0.6724], ["Zr", 0.1188, 0.0965, 0.9209], ["O", 0.0152, 0.242, 0.9461], ["O", 0.763, 0.2559, 0.9211], ["O", 0.5117, 0.5307, 0.485], ["O", 0.3673, 0.8827, 0.9812], ["O", 0.159, 0.6253, 0.8038], ["O", 0.9587, 0.4124, 0.636], ["Zr", 0.6669, 0.2675, 0.6686], ["Zr", 0.1469, 0.4188, 0.6449], ["O", 0.7035, 0.369, 0.7976], ["Zr", 0.9966, 0.7029, 0.8132], ["O", 0.6015, 0.599, 0.7706], ["Zr", 0.9444, 0.2375, 0.6061], ["Zr", 0.5512, 0.7389, 0.8118], ["O", 0.3637, 0.3806, 0.986], ["Zr", 0.8476, 0.493, 0.6788], ["O", 0.9485, 0.0886, 0.6385], ["O", 0.3105, 0.5035, 0.7528], ["Zr", 0.9272, 0.8228, 0.9021], ["O", 0.4737, 0.1382, 0.7551], ["Nb", 0.2974, 0.6743, 0.5991], ["O", 0.1785, 0.5628, 0.6077], ["O", 0.2728, 0.0151, 0.5322], ["O", 0.7955, 0.2844, 0.4679], ["O", 0.4951, 0.4771, 0.8819], ["O", 0.7201, 0.1348, 0.7855], ["O", 0.46, 0.095, 0.5863], ["Zr", 0.6507, 0.6697, 0.5034], ["O", 0.5187, 0.7349, 0.9494], ["Zr", 0.6285, 0.9797, 0.6756]]}, "definitions": "The barrier for holes is the channel's valence edge less the insulator's, and that for electrons is the insulator's conduction edge less the channel's. By our own rule, the glass's valence edge passes over one filled level for every 20 anions, which in oxides usually puts it 0.2 to 0.7 eV under the highest, and with nitrogen can put it further. Its conduction edge passes over up to as many empty levels that are spread over fewer than ten atoms.", "run_times": ["r²SCAN and HSE06 on the channel's crystal in our DFT code (8 atoms): 227 s on 16 vCPUs (AMD EPYC).", "melt, quench and vibrations of the glass with PET-MAD, 6 runs (104 atoms): 1,535 to 2,185 s each on 4 vCPUs (AMD EPYC).", "r²SCAN relaxation of the glass in our DFT code, 6 runs (104 atoms): 171 to 678 s each on 16 vCPUs (AMD EPYC, Intel Xeon).", "levels of the glass in our DFT code, once with HSE06 and twice with dielectric-dependent PBE0, 6 runs (104 atoms): 225 to 460 s each on 16 vCPUs (AMD EPYC, Intel Xeon).", "melt and quench of the insulator on the channel with PET-MAD, 10 runs (230 atoms): 650 to 1,394 s each on 16 vCPUs (AMD EPYC, Intel Xeon).", "r²SCAN relaxation of the stack in our DFT code, 10 runs (230 atoms): 234 to 613 s each on 16 vCPUs (AMD EPYC, Intel Xeon)."]}